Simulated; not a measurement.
{"material": "amorphous Zr₅₅N₃₄Ta₁₁", "family": "amorphous metals", "design": {"base": "Zr", "second": "Ta", "second_percent": 11, "third": "N", "third_percent": 34, "fourth": null, "fourth_percent": 0}, "nominal_atomic_percent": {"N": 34.0, "Ta": 11.0, "Zr": 55.0}, "method": "One cell of this glass, which learned potentials quenched from the melt and DFT then relaxed. One cell's values scatter about the glass's. Where there is nitrogen, springs keep its atoms from pairing while a cell is hot, so a real melt might lose that nitrogen as gas. So fast a quench leaves more disorder than a real glass has, and the composition may really crystallise or unmix. VASP then calculated the cells in r²SCAN at one k-point, without spin. A cell counts as relaxed if no force is over 0.15 eV/Å. For the moduli, our DFT code relaxed the atoms of this cell further, to a tolerance of 0.01 eV/Å, in r²SCAN at one k-point, at VASP's volume and with spin treated as in VASP. No atom moved by more than 0.02 Å. Our DFT code then relaxed the atoms again under each of six strains, at ±1%. A cell gives no moduli if an atom then moves by over 0.15 Å. One k-point is coarse for a metal, so a finer mesh could move the moduli either way. The moduli are Voigt's averages, an upper bound. Neighbours are counted within the mean of their solid-angle shells (but within 0.4 Å of the sum of their covalent radii for a pair with N), and their means are over the atoms. The mean bond length averages each kind of bond's median. The formation energy is from the elements' crystals and molecules, whose runs had their own cutoff and k-meshes, with no correction.", "check_against_measurements": {"summary": "Against measurements on amorphous metals, this method's mean error, and its root-mean-square error in a change, were: density 3% high and 9% (31 cases); Young's modulus 9% low and 17% (58 cases, and 2 with no value). Over amorphous materials of all sorts, they were 1% high and 2% for 50 bond lengths, and 1% high and 13% for 53 coordination numbers. No formation energy or thermal conductivity was compared. Magnetisations were compared almost only for alloys rich in Fe, Co and Ni. The spins start parallel, so a dilute alloy can keep a moment here and really be no ferromagnet, as Co₄₅Y₅₅ did, with 0.12 T. Moduli for which DFT relaxed the atoms under strain, as here, weren't compared with measurements. In those that were, a learned potential proposed how the atoms shift, which relaxes them less fully, and so gives stiffer values. So this record's method is probably further below measured moduli, on average, than that comparison shows.", "properties": {"density": {"bar": "missed, with an error in a change of 9%, against a bar of 5.5% and 80% for predicting no change", "least_change_taken_as_resolved": "10%"}, "Young's modulus": {"bar": "unchecked", "least_change_taken_as_resolved": "22%"}}}, "atoms_in_the_cell": {"N": 33, "Ta": 11, "Zr": 54}, "density_g_per_cm3": 7.722, "youngs_modulus_gpa": 157.49, "mean_coordination": 10.49, "mean_bond_length_angstrom": 2.841, "formation_energy_ev_per_atom": -1.045, "bulk_modulus_gpa": 135.839, "shear_modulus_gpa": 60.259, "failures": [], "structure_from_the_learned_potential": {"cubic_cell_side_angstrom": 11.685, "positions_angstrom": {"N": [[11.337, 2.146, 2.197], [2.791, 9.131, 1.487], [1.362, 11.48, 5.012], [8.828, 7.93, 2.331], [8.1, 3.282, 9.909], [2.475, 1.967, 7.564], [7.965, 11.362, 7.542], [11.049, 9.821, 2.79], [11.461, 10.492, 11.428], [2.994, 10.036, 10.194], [7.72, 2.433, 4.587], [3.93, 7.081, 9.838], [11.193, 6.581, 1.685], [9.321, 0.686, 11.357], [9.022, 3.892, 6.726], [11.36, 8.648, 7.982], [0.426, 3.873, 7.423], [5.528, 7.588, 4.844], [1.633, 1.343, 10.587], [5.264, 0.891, 0.586], [10.087, 5.736, 9.006], [8.858, 11.578, 4.67], [3.858, 9.77, 3.962], [1.333, 4.142, 4.18], [3.455, 10.416, 7.025], [10.183, 1.318, 8.196], [4.436, 3.698, 0.921], [4.803, 3.917, 6.763], [10.61, 4.256, 0.649], [7.583, 7.386, 8.649], [9.209, 6.952, 11.37], [3.069, 6.042, 6.022], [6.672, 10.479, 2.426]], "Ta": [[7.453, 3.016, 2.534], [3.761, 8.558, 11.452], [5.957, 7.382, 9.819], [2.044, 6.492, 10.183], [9.361, 10.429, 10.846], [5.936, 9.521, 4.225], [6.336, 7.872, 6.897], [8.169, 4.408, 4.831], [3.951, 9.001, 8.573], [5.766, 2.63, 5.45], [8.131, 10.066, 5.911]], "Zr": [[0.353, 6.254, 7.917], [2.858, 4.437, 2.384], [10.542, 8.553, 0.808], [4.551, 10.766, 1.929], [0.443, 1.416, 6.859], [1.894, 10.946, 0.186], [1.653, 6.344, 4.584], [4.431, 2.404, 8.318], [5.67, 11.356, 7.14], [2.563, 3.674, 6.053], [11.088, 4.204, 5.595], [10.958, 10.955, 4.728], [0.622, 2.815, 0.403], [9.283, 2.777, 0.116], [7.391, 0.359, 0.964], [10.309, 8.111, 6.178], [1.248, 1.791, 3.638], [3.5, 11.638, 5.164], [6.27, 2.869, 11.333], [8.691, 6.053, 7.26], [7.624, 7.253, 4.084], [5.896, 5.208, 1.789], [3.458, 1.935, 11.513], [8.008, 5.493, 10.28], [9.719, 1.78, 3.591], [10.89, 0.025, 1.502], [4.222, 5.0, 10.9], [6.931, 3.896, 7.88], [1.575, 7.085, 1.318], [6.887, 0.481, 3.995], [2.567, 0.101, 8.827], [4.025, 5.832, 7.911], [11.287, 0.79, 10.092], [1.698, 9.76, 3.284], [4.757, 2.155, 2.532], [0.74, 9.136, 9.807], [5.119, 11.179, 10.528], [1.659, 3.415, 9.181], [10.811, 7.692, 3.483], [5.144, 5.456, 5.05], [7.131, 8.539, 0.768], [11.451, 4.501, 2.629], [1.27, 9.827, 6.724], [8.724, 1.544, 6.416], [3.658, 8.299, 5.778], [9.013, 5.854, 1.542], [10.13, 3.541, 8.557], [10.196, 10.72, 7.947], [8.754, 10.015, 2.973], [7.334, 9.763, 8.894], [8.128, 1.076, 9.346], [4.198, 7.704, 2.802], [11.09, 5.731, 10.993], [9.6, 7.928, 9.418]]}}, "structure_relaxed_by_dft": {"cubic_cell_side_angstrom": 11.664, "positions_angstrom": {"N": [[11.205, 2.179, 2.088], [2.666, 9.06, 1.543], [1.33, 11.443, 5.029], [8.64, 7.91, 2.228], [8.203, 3.34, 9.847], [2.502, 1.87, 7.363], [7.971, 11.346, 7.504], [10.994, 9.738, 2.758], [11.621, 10.519, 11.451], [2.961, 10.097, 10.267], [7.665, 2.354, 4.523], [3.97, 7.142, 9.939], [11.092, 6.627, 1.677], [9.376, 0.688, 11.32], [9.054, 3.918, 6.566], [11.487, 8.648, 7.997], [0.498, 3.876, 7.316], [5.467, 7.576, 4.89], [1.693, 1.498, 10.512], [4.206, 0.644, 0.615], [10.227, 5.744, 8.883], [8.824, 11.529, 4.656], [3.795, 9.64, 4.023], [1.326, 4.102, 4.108], [3.447, 10.382, 7.024], [10.175, 1.348, 8.129], [4.555, 3.753, 0.942], [4.844, 3.884, 6.8], [10.547, 4.36, 0.619], [7.602, 7.305, 8.632], [9.272, 6.852, 11.239], [2.905, 5.951, 6.239], [6.588, 10.45, 2.385]], "Ta": [[7.395, 2.766, 2.411], [3.734, 8.585, 11.528], [5.966, 7.537, 9.781], [2.213, 6.187, 10.348], [9.507, 10.41, 10.727], [5.874, 9.511, 4.322], [6.319, 7.878, 6.91], [8.144, 4.351, 4.658], [3.879, 8.926, 8.634], [5.698, 2.706, 5.199], [8.141, 9.969, 5.916]], "Zr": [[0.64, 6.274, 7.875], [2.852, 4.405, 2.393], [10.298, 8.492, 0.783], [4.426, 10.594, 2.047], [0.471, 1.37, 6.733], [2.098, 11.377, 0.17], [1.637, 6.276, 4.564], [4.483, 2.228, 8.145], [5.626, 11.117, 7.141], [2.563, 3.652, 6.013], [11.096, 4.169, 5.526], [10.928, 10.911, 4.677], [0.667, 2.905, 0.365], [9.361, 2.738, 0.141], [7.473, 0.289, 0.862], [10.528, 8.162, 6.19], [1.178, 1.773, 3.561], [3.491, 0.012, 5.188], [6.411, 3.049, 11.22], [8.766, 6.112, 7.11], [7.567, 7.24, 4.073], [5.968, 4.844, 2.396], [3.508, 2.473, 11.204], [8.062, 5.538, 10.088], [9.665, 1.74, 3.525], [10.93, 11.658, 1.488], [4.685, 5.658, 11.58], [6.995, 3.86, 7.751], [1.513, 7.118, 1.373], [6.794, 0.416, 3.965], [2.562, 0.093, 8.754], [4.04, 5.634, 8.122], [11.318, 0.877, 10.038], [1.679, 9.647, 3.367], [4.459, 1.967, 2.395], [0.785, 9.188, 9.928], [5.075, 11.316, 10.525], [1.643, 3.321, 9.035], [10.67, 7.585, 3.506], [5.123, 5.522, 5.309], [6.701, 8.526, 1.059], [11.337, 4.478, 2.613], [1.331, 9.861, 6.758], [8.677, 1.51, 6.375], [3.57, 8.207, 5.868], [8.894, 5.82, 1.438], [10.1, 3.553, 8.475], [10.237, 10.751, 7.954], [8.69, 10.033, 2.954], [7.375, 9.799, 8.922], [8.125, 1.111, 9.325], [4.223, 7.526, 2.859], [11.156, 5.765, 10.895], [9.676, 7.947, 9.302]]}}, "run_times": ["tight r²SCAN relaxation in our DFT code, 6 runs (98 to 102 atoms): 28 to 110 s each on 16 vCPUs (AMD EPYC, Intel Xeon).", "r²SCAN relaxations in our DFT code at a strain of each sign, 19 runs (98 to 102 atoms): 59 to 247 s each on 16 vCPUs (AMD EPYC, Intel Xeon)."]}